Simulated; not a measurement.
{"series": "The step along [001] on Mo(110)", "what_changes": "the terraces' width", "about": "These values are gathered from the members' own records, and the series may have further members that aren't given here. A pair of members is compared in the methods that have both. The methods disagree on it if two put it in opposite orders, each by more than any stated margin, and it's otherwise too close to tell if one is within that margin. Signs are counted likewise. A percentage is null where the mean size is within the margin. Agreement between methods doesn't show that they're right.", "quantities": [{"quantity": "the step's energy, in meV/Å", "methods_and_checks": ["Single points in VASP on PBEsol's structures, each stretched to the method's own bulk lattice, at 0 K and with no reconstruction. The slabs are about 18 Å thick, with 0.3 eV of smearing. The method missed our check against 13 measured step energies: r²SCAN+rVV10 was within 20% on Cu, Ag, Pt and Pb, but far off on TiN(111) and Nb(110). Its dipoles were 28% and 76% under two measured ones."], "members": [{"member": "4.4 Å, on (310)", "r²SCAN+rVV10": 218.8, "PBEsol": 207.3, "RPBE": 177.4, "LDA": 213.0}, {"member": "6.6 Å, on (210)", "r²SCAN+rVV10": 232.6, "PBEsol": 220.6, "RPBE": 189.8, "LDA": 225.0}, {"member": "11.1 Å, on (320)", "r²SCAN+rVV10": 232.6, "PBEsol": 217.6, "RPBE": 189.5, "LDA": 221.1}, {"member": "13.3 Å, on (750)", "r²SCAN+rVV10": 232.0, "PBEsol": 216.0, "RPBE": 188.2, "LDA": 219.7}], "agreement": {"margin": 3.0, "all methods": {"on_each_member's_sign": {"agree": 4, "disagree": 0}, "on_each_pair's_order": {"agree": 3, "disagree": 0, "too_close_to_tell": 3}}, "PBEsol against r²SCAN+rVV10": {"on_each_member's_sign": {"agree": 4, "disagree": 0}, "on_each_pair's_order": {"agree": 3, "disagree": 0, "too_close_to_tell": 3}, "mean_difference": -13.6, "mean_absolute_difference_as_percent_of_the_mean_size": 5.9, "mean_absolute_difference_in_changes_between_members_as_percent_of_their_mean_size": 39.3}, "RPBE against r²SCAN+rVV10": {"on_each_member's_sign": {"agree": 4, "disagree": 0}, "on_each_pair's_order": {"agree": 3, "disagree": 0, "too_close_to_tell": 3}, "mean_difference": -42.8, "mean_absolute_difference_as_percent_of_the_mean_size": 18.7, "mean_absolute_difference_in_changes_between_members_as_percent_of_their_mean_size": 17.9}, "LDA against r²SCAN+rVV10": {"on_each_member's_sign": {"agree": 4, "disagree": 0}, "on_each_pair's_order": {"agree": 3, "disagree": 0, "too_close_to_tell": 3}, "mean_difference": -9.3, "mean_absolute_difference_as_percent_of_the_mean_size": 4.1, "mean_absolute_difference_in_changes_between_members_as_percent_of_their_mean_size": 55.7}}}, {"quantity": "the step's dipole, in debye for each period", "methods_and_checks": ["Single points in VASP on PBEsol's structures, each stretched to the method's own bulk lattice, at 0 K and with no reconstruction. The slabs are about 18 Å thick, with 0.3 eV of smearing. The method missed our check against 13 measured step energies: r²SCAN+rVV10 was within 20% on Cu, Ag, Pt and Pb, but far off on TiN(111) and Nb(110). Its dipoles were 28% and 76% under two measured ones."], "members": [{"member": "4.4 Å, on (310)", "r²SCAN+rVV10": 0.303, "PBEsol": 0.29, "RPBE": 0.289, "LDA": 0.277}, {"member": "6.6 Å, on (210)", "r²SCAN+rVV10": 0.292, "PBEsol": 0.277, "RPBE": 0.273, "LDA": 0.265}, {"member": "11.1 Å, on (320)", "r²SCAN+rVV10": 0.268, "PBEsol": 0.252, "RPBE": 0.248, "LDA": 0.24}, {"member": "13.3 Å, on (750)", "r²SCAN+rVV10": 0.27, "PBEsol": 0.253, "RPBE": 0.248, "LDA": 0.242}], "agreement": {"margin": 0.02, "all methods": {"on_each_member's_sign": {"agree": 4, "disagree": 0}, "on_each_pair's_order": {"agree": 4, "disagree": 0, "too_close_to_tell": 2}}, "PBEsol against r²SCAN+rVV10": {"on_each_member's_sign": {"agree": 4, "disagree": 0}, "on_each_pair's_order": {"agree": 4, "disagree": 0, "too_close_to_tell": 2}, "mean_difference": -0.0152, "mean_absolute_difference_as_percent_of_the_mean_size": 5.4, "mean_absolute_difference_in_changes_between_members_as_percent_of_their_mean_size": 10.2}, "RPBE against r²SCAN+rVV10": {"on_each_member's_sign": {"agree": 4, "disagree": 0}, "on_each_pair's_order": {"agree": 4, "disagree": 0, "too_close_to_tell": 2}, "mean_difference": -0.0188, "mean_absolute_difference_as_percent_of_the_mean_size": 6.6, "mean_absolute_difference_in_changes_between_members_as_percent_of_their_mean_size": 19.7}, "LDA against r²SCAN+rVV10": {"on_each_member's_sign": {"agree": 4, "disagree": 0}, "on_each_pair's_order": {"agree": 4, "disagree": 0, "too_close_to_tell": 2}, "mean_difference": -0.0272, "mean_absolute_difference_as_percent_of_the_mean_size": 9.6, "mean_absolute_difference_in_changes_between_members_as_percent_of_their_mean_size": 5.5}}}]}